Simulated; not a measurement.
{"material": "amorphous SiO₂/largely crystalline HfO₂ with an oxide layer of 75% Al and 25% Ti", "family": "dipole layers between amorphous silica and largely crystalline hafnia", "design": {"dopant": "Al", "codopant": "Ti", "share": 25}, "added_cations_1e14_per_cm2": {"Al": 5.44, "Ti": 1.81}, "method": "Learned potentials made this structure. NEP89 quenched the two films, and PET-MAD relaxed them, and then, with every mass set to 25 u, melted the middle of the stack at 5000 K, held it at 3200 K for 4.5 ps, cooled it to 1400 K in 9 ps and then to 100 K, and relaxed it. r²SCAN at 500 eV (PAW, Γ point, dipole correction) then relaxed it for up to 12 steps, towards 0.12 eV/Å. Atoms tagged 0 stayed where the potentials put them, and those tagged 2 moved as one body. The undoped stacks' and crystalline oxides' values were calculated beforehand in the DFT code, with the same PAW files. A threshold shift is the vacuum step of a blank, which is the same stack with a layer of HfO₂, less this stack's.", "check_against_measurements": "This method missed its check: for six elements, differences between mean shifts were 0.32 V off, where 0.25 was allowed and predicting no change gives 0.44. That supports a large change's direction, and not its size. The other quantities are unchecked. Measured with Al alone, in other stacks: +40 mV for each 10¹⁴/cm² (Suarez-Segovia et al., IEEE Electron Device Letters), and +0.12 V for 0.56 nm of its oxide (Zheng et al., IEEE Transactions on Electron Devices, 2022). Measured with Ti alone, in other stacks: about +0.25 V for 1 nm of its oxide (Maeng et al., Applied Physics Letters 96, 082905, 2010).", "limits": "There is no silicon channel, gate metal or fixed charge, and the layer was put at the interface by hand. The potentials have no explicit long-range electrostatics. PET-MAD's energies favour large dipoles more than r²SCAN's do, so it probably exaggerates differences between layers. The slab's free faces can set its gap. The melt's height is fixed by an assumed volume for each oxide, which the added thickness mostly repeats.", "note": "This is one small glass. Its step scatters from glass to glass by 0.6 to 1.2 V, depending on the layer, so only the mean of many is a prediction. A state's shares are as the DFT code divides it among the atoms, and another division would give other shares.", "zero_of_the_shifts": "The blank only adds HfO₂ to HfO₂, which should shift nothing, yet its vacuum step lies 0.26 ± 0.05 V from that of the stack with no layer, for an unknown cause. So the zero of these shifts is unsure by about that much, and those from the blank were mostly more negative than the measured ones.", "threshold_shift_of_all_cells_V": {"mean": 0.167, "standard_error": 0.069, "cells": 128, "mean_from_the_stack_with_no_layer": 0.431}, "r2SCAN": {"vacuum_step_hafnia_less_silica_eV": -1.204, "slab_gap_eV": 3.535, "highest_filled_state_shares": {"Si": 0.0, "O": 0.93, "Hf": 0.06, "Al": 0.01, "Ti": 0.0}, "lowest_empty_state_shares": {"Si": 0.0, "O": 0.21, "Hf": 0.03, "Al": 0.01, "Ti": 0.75}, "threshold_shift_V": -0.637, "largest_force_left_eV_per_angstrom": 0.114, "dopants": {"Al": {"effective_coordination_number": 4.24, "oxygen_bond_angstrom": 1.809, "share_of_its_oxygens_on_Si": 0.18, "share_of_its_oxygens_on_Hf": 0.82}, "Ti": {"effective_coordination_number": 3.87, "oxygen_bond_angstrom": 1.853, "share_of_its_oxygens_on_Si": 0.11, "share_of_its_oxygens_on_Hf": 0.78}}, "Si_O_Si_bridges": 44, "oxygens_on_one_Si": 8, "O_O_bonds": 0}, "structure_from_the_learned_potentials": {"cell_angstrom": [10.5, 10.5, 29.0], "elements": "Si O O O O Si Si O O O Si O Si O O Si Si O Si Si O O O O O O O Si O O Si O O O O O O O Si O Si Si O O Si O Si O O O O Si O O O O Si O O O Si O O Si O O Si O O Si Si Si O O O O Hf O O Hf Hf O O O O O Hf O O O O O Hf O O O Hf O O O O O O Hf O O Hf Hf Hf O O O O O Hf O O Hf Hf Hf O O Hf O O Hf O O O O Hf Hf O O Hf O Hf O Hf Hf O Hf Hf O O O Al O Al O O O Ti O Al O Al O O O Ti Al O O Al", "tags": "111110100100100011010101010011010011110010011010100100100001111001011011112111211211121112121122212211112122121221111112222221212122112222122222111111111111111111111", "positions_angstrom": [[9.818, 3.021, 12.597], [4.273, 7.42, 12.58], [1.939, 8.196, 11.23], [6.148, 10.074, 12.697], [6.89, 7.671, 13.283], [1.683, 9.349, 6.202], [9.254, 6.712, 9.975], [3.358, 4.165, 8.798], [4.925, 0.256, 5.96], [8.428, 7.67, 11.012], [9.61, 0.079, 6.387], [5.833, 0.377, 8.427], [4.007, 2.264, 11.47], [0.012, 7.313, 9.079], [5.95, 8.423, 5.63], [5.747, 9.278, 8.696], [8.151, 2.324, 10.376], [0.592, 4.036, 12.71], [7.364, 8.308, 6.474], [6.037, 3.922, 12.06], [2.105, 6.207, 8.046], [10.369, 1.716, 13.348], [8.967, 1.576, 6.208], [1.51, 10.284, 12.765], [4.511, 8.769, 7.751], [5.71, 9.153, 10.287], [7.072, 8.589, 8.058], [4.584, 9.181, 6.157], [7.906, 0.967, 11.297], [3.18, 2.047, 12.858], [1.116, 0.447, 8.507], [2.048, 2.038, 15.078], [8.209, 4.13, 6.899], [3.106, 8.949, 5.479], [9.383, 7.028, 13.603], [1.996, 6.087, 12.511], [7.05, 3.433, 10.888], [5.311, 1.344, 11.208], [8.014, 2.541, 7.131], [8.266, 6.064, 8.799], [5.592, 6.736, 13.257], [0.682, 6.831, 7.674], [0.907, 7.991, 6.596], [8.699, 9.468, 12.86], [5.208, 10.232, 11.403], [1.533, 2.036, 8.492], [7.657, 0.203, 12.735], [8.243, 2.182, 8.702], [1.543, 4.839, 10.298], [2.145, 10.183, 7.514], [6.48, 2.259, 6.723], [2.029, 9.802, 11.346], [10.131, 0.107, 7.944], [10.202, 5.732, 7.018], [7.815, 1.008, 14.164], [7.892, 6.78, 6.305], [8.597, 5.654, 7.249], [3.987, 2.076, 7.532], [8.492, 9.428, 6.067], [9.918, 5.764, 11.129], [0.839, 5.233, 11.681], [3.597, 6.443, 10.284], [9.575, 2.831, 10.982], [5.31, 1.259, 7.164], [0.48, 10.253, 5.508], [3.13, 1.958, 10.201], [3.064, 2.584, 8.73], [1.282, 10.396, 10.035], [3.633, 10.022, 11.434], [2.675, 5.5, 9.365], [3.001, 7.074, 11.659], [8.391, 7.881, 12.655], [5.026, 0.258, 17.741], [8.069, 7.674, 16.297], [1.985, 9.27, 21.707], [9.404, 5.938, 17.896], [7.536, 3.423, 15.053], [3.564, 7.738, 19.282], [8.983, 9.27, 21.706], [2.823, 6.454, 15.494], [2.092, 6.141, 19.241], [3.735, 8.944, 23.52], [3.814, 5.259, 19.9], [5.828, 8.586, 16.464], [9.713, 2.317, 18.937], [1.98, 1.298, 21.506], [9.735, 3.917, 17.693], [1.217, 3.12, 17.561], [2.619, 6.07, 17.322], [5.484, 4.019, 21.706], [0.662, 4.596, 19.676], [8.985, 4.022, 21.709], [5.369, 6.61, 19.385], [5.743, 5.786, 17.476], [3.734, 1.252, 23.46], [0.233, 6.504, 23.47], [3.736, 10.383, 21.989], [2.934, 4.374, 15.191], [7.234, 6.502, 23.465], [1.985, 4.022, 21.704], [0.485, 0.146, 19.797], [0.884, 7.357, 15.644], [3.648, 10.369, 19.984], [5.082, 1.37, 19.393], [0.237, 3.692, 23.519], [7.133, 0.32, 19.847], [5.484, 7.798, 23.096], [0.233, 10.385, 21.99], [4.151, 2.588, 14.752], [7.233, 3.693, 23.521], [7.818, 3.746, 17.157], [0.233, 8.946, 23.519], [8.982, 1.299, 21.509], [3.236, 2.327, 19.261], [1.401, 2.548, 19.573], [8.199, 0.125, 17.043], [6.835, 7.931, 18.843], [8.955, 0.444, 19.128], [8.711, 7.057, 19.379], [8.983, 7.799, 23.096], [8.985, 6.55, 21.512], [3.735, 6.502, 23.468], [5.483, 2.547, 23.095], [5.482, 1.298, 21.509], [0.234, 1.252, 23.462], [2.124, 9.271, 19.283], [7.232, 8.944, 23.52], [8.988, 8.938, 18.651], [5.482, 6.546, 21.512], [7.57, 5.441, 15.251], [8.984, 2.547, 23.095], [1.983, 7.8, 23.099], [9.35, 2.371, 15.909], [7.227, 5.66, 19.898], [0.234, 5.137, 21.997], [5.485, 9.269, 21.704], [3.735, 5.136, 21.994], [7.235, 1.251, 23.466], [9.495, 6.456, 15.506], [7.234, 5.134, 21.994], [1.983, 6.55, 21.515], [1.984, 2.547, 23.092], [7.235, 10.385, 21.992], [3.734, 3.693, 23.519], [2.326, 9.71, 17.357], [5.069, 6.461, 14.802], [1.476, 9.05, 15.911], [6.142, 5.482, 12.405], [1.56, 1.315, 13.543], [5.901, 3.119, 13.517], [0.806, 7.679, 19.368], [5.832, 3.067, 18.914], [9.169, 0.665, 15.488], [0.06, 4.671, 15.816], [6.132, 4.024, 17.556], [4.414, 0.68, 15.186], [6.423, 6.769, 16.052], [0.183, 10.163, 15.492], [5.593, 3.278, 16.008], [4.522, 3.788, 11.469], [4.368, 9.818, 16.395], [1.476, 3.52, 15.858], [8.549, 3.649, 13.346], [3.134, 8.492, 15.37], [7.455, 8.95, 17.434]]}, "structure_after_r2SCAN": {"cell_angstrom": [10.5, 10.5, 29.0], "elements": "Si O O O O Si Si O O O Si O Si O O Si Si O Si Si O O O O O O O Si O O Si O O O O O O O Si O Si Si O O Si O Si O O O O Si O O O O Si O O O Si O O Si O O Si O O Si Si Si O O O O Hf O O Hf Hf O O O O O Hf O O O O O Hf O O O Hf O O O O O O Hf O O Hf Hf Hf O O O O O Hf O O Hf Hf Hf O O Hf O O Hf O O O O Hf Hf O O Hf O Hf O Hf Hf O Hf Hf O O O Al O Al O O O Ti O Al O Al O O O Ti Al O O Al", "tags": "111110100100100011010101010011010011110010011010100100100001111001011011112111211211121112121122212211112122121221111112222221212122112222122222111111111111111111111", "positions_angstrom": [[9.948, 3.02, 12.488], [4.363, 7.489, 12.458], [2.007, 8.2, 11.111], [6.194, 10.102, 12.655], [6.98, 7.699, 13.208], [1.683, 9.349, 6.202], [9.256, 6.728, 9.961], [3.358, 4.165, 8.798], [4.925, 0.256, 5.96], [8.484, 7.764, 10.953], [9.61, 0.079, 6.387], [5.833, 0.377, 8.427], [4.093, 2.268, 11.39], [0.012, 7.313, 9.079], [5.95, 8.423, 5.63], [5.747, 9.278, 8.696], [8.23, 2.35, 10.339], [0.684, 4.071, 12.674], [7.364, 8.308, 6.474], [6.106, 3.984, 11.921], [2.105, 6.207, 8.046], [10.508, 1.702, 13.213], [8.967, 1.576, 6.208], [1.628, 10.217, 12.759], [4.511, 8.769, 7.751], [5.76, 9.132, 10.282], [7.072, 8.589, 8.058], [4.584, 9.181, 6.157], [7.972, 0.998, 11.246], [3.275, 2.041, 12.766], [1.116, 0.447, 8.507], [2.205, 2.015, 14.982], [8.209, 4.13, 6.899], [3.106, 8.949, 5.479], [9.518, 7.096, 13.456], [2.062, 6.162, 12.506], [7.144, 3.48, 10.79], [5.391, 1.346, 11.121], [8.014, 2.541, 7.131], [8.266, 6.064, 8.799], [5.687, 6.767, 13.089], [0.682, 6.831, 7.674], [0.907, 7.991, 6.596], [8.746, 9.546, 12.866], [5.252, 10.242, 11.36], [1.533, 2.036, 8.492], [7.687, 0.264, 12.676], [8.243, 2.182, 8.702], [1.549, 4.894, 10.314], [2.145, 10.183, 7.514], [6.48, 2.259, 6.723], [2.08, 9.798, 11.295], [10.131, 0.107, 7.944], [10.202, 5.732, 7.018], [7.86, 1.137, 14.05], [7.892, 6.78, 6.305], [8.597, 5.654, 7.249], [3.987, 2.076, 7.532], [8.492, 9.428, 6.067], [9.922, 5.785, 11.121], [0.86, 5.315, 11.692], [3.652, 6.419, 10.245], [9.69, 2.824, 10.879], [5.31, 1.259, 7.164], [0.48, 10.253, 5.508], [3.165, 1.929, 10.173], [3.064, 2.584, 8.73], [1.272, 10.414, 10.036], [3.677, 10.05, 11.334], [2.675, 5.5, 9.365], [3.072, 7.107, 11.588], [8.478, 7.955, 12.591], [5.278, 0.188, 17.419], [8.206, 7.672, 16.091], [2.157, 9.208, 21.364], [9.582, 5.964, 17.605], [7.672, 3.392, 14.893], [3.714, 7.708, 18.956], [9.155, 9.208, 21.363], [2.92, 6.442, 15.159], [2.252, 6.122, 18.914], [3.907, 8.881, 23.177], [3.974, 5.226, 19.563], [5.965, 8.526, 16.17], [9.934, 2.289, 18.676], [2.152, 1.235, 21.163], [9.932, 3.927, 17.496], [1.409, 3.163, 17.33], [2.757, 6.063, 16.993], [5.656, 3.956, 21.363], [0.781, 4.61, 19.388], [9.157, 3.959, 21.366], [5.52, 6.619, 19.075], [5.911, 5.761, 17.219], [3.906, 1.188, 23.117], [0.405, 6.441, 23.128], [3.908, 10.32, 21.646], [3.076, 4.36, 14.929], [7.406, 6.439, 23.122], [2.157, 3.959, 21.362], [0.67, 0.098, 19.465], [1.009, 7.394, 15.385], [3.832, 10.321, 19.646], [5.28, 1.299, 19.063], [0.409, 3.63, 23.176], [7.305, 0.267, 19.51], [5.656, 7.735, 22.753], [0.405, 10.322, 21.648], [4.295, 2.593, 14.621], [7.405, 3.63, 23.178], [8.007, 3.756, 16.961], [0.405, 8.883, 23.176], [9.154, 1.236, 21.166], [3.419, 2.252, 18.901], [1.608, 2.504, 19.297], [8.344, 0.128, 16.759], [6.974, 7.953, 18.594], [9.135, 0.434, 18.819], [8.861, 7.067, 19.079], [9.155, 7.736, 22.754], [9.157, 6.487, 21.169], [3.907, 6.439, 23.125], [5.655, 2.484, 22.752], [5.654, 1.234, 21.167], [0.406, 1.189, 23.119], [2.297, 9.245, 18.944], [7.404, 8.881, 23.177], [9.143, 8.94, 18.353], [5.654, 6.482, 21.169], [7.715, 5.432, 15.027], [9.156, 2.484, 22.752], [2.155, 7.736, 22.757], [9.534, 2.366, 15.714], [7.402, 5.63, 19.555], [0.406, 5.074, 21.654], [5.657, 9.206, 21.361], [3.907, 5.073, 21.652], [7.407, 1.188, 23.124], [9.634, 6.456, 15.352], [7.407, 5.071, 21.651], [2.155, 6.487, 21.172], [2.156, 2.484, 22.749], [7.407, 10.322, 21.65], [3.906, 3.63, 23.177], [2.537, 9.701, 17.029], [5.172, 6.393, 14.598], [1.658, 9.059, 15.588], [6.218, 5.563, 12.165], [1.685, 1.273, 13.485], [5.99, 3.199, 13.371], [0.982, 7.669, 19.037], [6.037, 3.02, 18.708], [9.343, 0.684, 15.248], [0.218, 4.673, 15.602], [6.326, 4.02, 17.385], [4.566, 0.658, 14.924], [6.58, 6.737, 15.797], [0.387, 10.227, 15.28], [5.752, 3.232, 15.867], [4.594, 3.794, 11.336], [4.527, 9.772, 16.088], [1.628, 3.544, 15.634], [8.659, 3.639, 13.183], [3.295, 8.468, 15.046], [7.565, 8.97, 17.176]]}, "run_times": ["melt and quench of 2 cells with the learned potential PET-MAD, 64 runs (165 atoms): 2,324 to 6,083 s each on 4 vCPUs (AMD EPYC, Intel Xeon).", "r²SCAN relaxation, 128 runs (165 atoms): 109 to 715 s each on 16 vCPUs (AMD EPYC, Intel Xeon).", "HSE06 single point, 4 runs (165 atoms): 461 to 932 s each on 16 vCPUs (AMD EPYC, Intel Xeon)."]}